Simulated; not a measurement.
{"formula": "Co6OF11", "space_group": "C2", "property": "magnetic ordering temperature, exchange couplings and magnons", "method": {"name": "r²SCAN+U (U = 2.3 eV on Co) fit to collinear orders' energies, with a classical Monte Carlo", "program": "The DFT code and UppASD 6.0.2", "known_error": "On oxides and fluorides with a U it was mostly too low, and came within a quarter of the measured ordering temperature for 7 of 9 in our first test but only 1 of 11 in a second, where it gave 0.1 to 2 times the measured one, and it was far too high for a ferromagnetic iodide."}, "notes": ["These values belong to the calculated collinear order, which may well not be the real one, and another order would have others.", "The couplings are from the energies of collinear orders, with the relaxed crystal held. 23 runs were made, in cells of up to 36 atoms. The k-meshes have 24 to 48 points.", "The Curie–Weiss temperature is much rougher than an ordering temperature, and can have the wrong sign where couplings compete.", "A coupling's neighbours are the number of such pairs that an atom of its first site has, on average.", "With a U the couplings and magnons may still be too strong. Classical spins order too low, which can hide that in the temperature.", "An element's sites are numbered as they come in the structure.", "The remaining notes are on the crystal's structure and ground state.", "In our tests on five chlorides and bromides, the gap in r²SCAN with a U was up to 1.5 eV too narrow. We have tested no fluoride, whose gap may be several eV too narrow.", "r²SCAN+U can choose the wrong magnetic order, or give one to a crystal that really has none."], "caution": "Some of these results are doubtful; see the notes after them.", "structure": {"cell": {"a": 9.189, "b": 6.522, "c": 7.373, "beta": 111.03}, "sites": [["Co", "2a", 0, 0, 0], ["Co", "2b", 0, 0.0383, 0.5], ["Co", "4c", 0.16, 0.5376, 0.1611], ["Co", "4c", 0.168, 0.5374, 0.6672], ["O", "2a", 0, 0.7325, 0], ["F", "2a", 0, 0.3134, 0], ["F", "4c", 0.0637, 0.5338, 0.3691], ["F", "4c", 0.0968, 0.037, 0.2927], ["F", "4c", 0.1704, 0.2322, 0.6647], ["F", "4c", 0.1703, 0.8429, 0.6672], ["F", "4c", 0.2284, 0.0326, 0.0335]], "relaxed_in": "r²SCAN+U (U = 2.3 eV on Co)", "starting_structure": "a calculated one from the Materials Project"}, "values": {"curie_temperature_K": null, "mean_field_temperature_K": null, "curie_weiss_temperature_K": -179, "model_keeps_the_order": true, "magnon_bandwidth_meV": 39, "mean_spins_with_what_they_induce_μB": {"Co1": 4.0, "Co2": 3.0, "Co3": 3.0, "Co4": 3.0}, "chief_couplings": [{"pair": "Co2–Co3", "distance_Å": 3.23, "neighbours": 2, "spins": "parallel", "J_meV": -1.3}, {"pair": "Co1–Co3", "distance_Å": 3.38, "neighbours": 2, "spins": "opposed", "J_meV": -39.3}, {"pair": "Co1–Co3", "distance_Å": 3.73, "neighbours": 2, "spins": "opposed", "J_meV": -2.8}, {"pair": "Co1–Co3", "distance_Å": 3.82, "neighbours": 2, "spins": "opposed", "J_meV": -4.7}, {"pair": "Co2–Co4", "distance_Å": 3.62, "neighbours": 2, "spins": "opposed", "J_meV": -1.9}, {"pair": "Co2–Co4", "distance_Å": 3.68, "neighbours": 2, "spins": "opposed", "J_meV": -1.8}, {"pair": "Co3–Co4", "distance_Å": 3.65, "neighbours": 1, "spins": "opposed", "J_meV": -2.5}, {"pair": "Co3–Co4", "distance_Å": 3.71, "neighbours": 1, "spins": "opposed", "J_meV": -4.8}, {"pair": "Co1–Co2", "distance_Å": 3.7, "neighbours": 2, "spins": "opposed", "J_meV": -2.8}]}, "ground_state": {"method": "r²SCAN+U", "program": "dft", "energy_above_hull_meV_per_atom": 23, "magnetic_order": "ferrimagnetic", "kind_of_order_is_decided_in_this_method": false}, "notes_on_the_results": {"notes": ["They are fitted to E = −Σ J e·e over pairs of unit vectors, so a positive J favours parallel spins. There are 16 couplings, out to 3.8 Å, which take in those of longer bonds. Of the couplings, 7 are too small to tell from none, and taken as none. The fit misses the energies by 0.50 meV per spin, where those energies span 41 meV per spin. So large a misfit could hide weak couplings that matter, so the results are rough.", "All of one atom's couplings add up to: Co1 +99.2, Co2 +10.5, Co3 +52.9, Co4 +11.1 meV. In such a sum each counts as positive where it favours this order. In the model, parallel spins lie 40 meV per spin above this order, with the structure held.", "In the model this order is stable against every small turn, so no spiral, canting or other order lies lower.", "In a classical Monte Carlo (UppASD) it orders at 73 K, against 258 K in mean field. Near its ordering temperature its more weakly coupled spins have lost most of their order, which loosens the ties among the rest. So that temperature is from a second Monte Carlo, on a larger sample that is shaped for the stiffness left there. It is only an estimate, and may be the temperature at which the order spreads across one of that sample's layers. In a ferrimagnet the Curie–Weiss temperature describes only the susceptibility far above the transition, and says little about the transition itself. But the spins that order there have next to no net moment, which lies on others that would order lower, so that is no Curie temperature.", "The magnons are from linear spin-wave theory without anisotropy, and the long waves' energy doesn't go as the square of their wavevector, so no stiffness is given for them.", "With the same couplings, quantum spins that all had one S would have mean-field and Curie–Weiss temperatures (S + 1)/S times as large as these classical ones. But the model's moments differ in size, and if the real spins do too, no such factor holds."]}, "run_times": {"this_property": ["r²SCAN+U single point, 8 runs (18 atoms, 48 k-points, spin-polarised): 37 s to 1.8 min each on 4 vCPUs (Intel Xeon), summing to 9.0 min.", "r²SCAN+U single point, 15 runs (spin-polarised): from 12 s to 3.1 min (both of those: 36 atoms, 24 k-points) on 16 vCPUs, summing to 17 min.", "UppASD, classical Heisenberg Monte Carlo temperature scan with the model's ground state and spin waves (6 spins and 18 couplings per cell, supercells of some thousands of spins): 21 s on 16 vCPUs (AMD EPYC).", "UppASD, classical Heisenberg Monte Carlo temperature scan on a larger sample (a supercell of some tens of thousands of spins): 2.0 min on 16 vCPUs (AMD EPYC).", "Together these used 5.8 vCPU-hours."]}}